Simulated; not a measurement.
{"material": "amorphous SiO₂/largely crystalline HfO₂ with an oxide layer of 75% Tb and 25% Sc", "family": "dipole layers between amorphous silica and largely crystalline hafnia", "design": {"dopant": "Sc", "codopant": "Tb", "share": 75}, "added_cations_1e14_per_cm2": {"Sc": 1.81, "Tb": 5.44}, "method": "Learned potentials made this structure. NEP89 quenched the two films, and PET-MAD relaxed them, and then, with every mass set to 25 u, melted the middle of the stack at 5000 K, held it at 3200 K for 4.5 ps, cooled it to 1400 K in 9 ps and then to 100 K, and relaxed it. r²SCAN in our DFT code at 500 eV (PAW, Γ point, dipole correction) then relaxed it for up to 12 steps, towards 0.12 eV/Å. Atoms tagged 0 stayed where the potentials put them, and those tagged 2 moved as one body. The undoped stacks' and crystalline oxides' values were calculated beforehand in our DFT code, with the same PAW files. A threshold shift is the vacuum step of a blank, which is the same stack with a layer of HfO₂, less this stack's. The learned potential is poor for open 4f shells, so it melted Y in place of Tb, and only the DFT relaxation tells the two apart. There Tb is trivalent, with its 4f electrons held in the core, so their levels are left out of the gap.", "check_against_measurements": "This method missed its check: for six elements, differences between mean shifts were 0.32 V off, where 0.25 was allowed and predicting no change gives 0.44. That supports a large change's direction, and not its size. The other quantities are unchecked. Measured with Sc alone, in other stacks: −0.05 V for a whole film of its oxide, with fixed charge taken out (Adachi et al., ECS Transactions 11(4), 157, 2007). No measured shift was compared for Tb.", "limits": "There is no silicon channel, gate metal or fixed charge, and the layer was put at the interface by hand. The potentials have no explicit long-range electrostatics. PET-MAD's energies favour large dipoles more than r²SCAN's do, so it probably exaggerates differences between layers. The slab's free faces can set its gap. The melt's height is fixed by an assumed volume for each oxide, which the added thickness mostly repeats.", "note": "This is one small glass. Its step scatters from glass to glass by 0.6 to 1.2 V, depending on the layer, so only the mean of many is a prediction. A state's shares are as our DFT code divides it among the atoms, and another division would give other shares.", "caution": "Some of these results are doubtful; see the notes after them.", "zero_of_the_shifts": "The blank only adds HfO₂ to HfO₂, which should shift nothing, yet its vacuum step lies 0.26 ± 0.05 V from that of the stack with no layer, for an unknown cause. So the zero of these shifts is unsure by about that much, and those from the blank were mostly more negative than the measured ones. This layer's mean shift is negative from the blank and positive from the stack with no layer, so the calculation doesn't show which way it moves a threshold.", "threshold_shift_of_all_cells_V": {"mean": -0.254, "standard_error": 0.078, "cells": 127, "mean_from_the_stack_with_no_layer": 0.014}, "r2SCAN": {"vacuum_step_hafnia_less_silica_eV": -1.602, "slab_gap_eV": 4.065, "highest_filled_state_shares": {"O": 0.94, "Si": 0.01, "Hf": 0.0, "Tb": 0.01, "Sc": 0.04}, "lowest_empty_state_shares": {"O": 0.4, "Si": 0.0, "Hf": 0.6, "Tb": 0.0, "Sc": 0.0}, "threshold_shift_V": 0.5, "largest_force_left_eV_per_angstrom": 0.092, "dopants": {"Sc": {"effective_coordination_number": 3.76, "oxygen_bond_angstrom": 1.996, "share_of_its_oxygens_on_Si": 0.29, "share_of_its_oxygens_on_Hf": 0.43}, "Tb": {"effective_coordination_number": 5.47, "oxygen_bond_angstrom": 2.287, "share_of_its_oxygens_on_Si": 0.28, "share_of_its_oxygens_on_Hf": 0.68}}, "Si_O_Si_bridges": 44, "oxygens_on_one_Si": 8, "O_O_bonds": 0}, "structure_from_the_learned_potentials": {"cell_angstrom": [10.5, 10.5, 29.0], "elements": "O Si O Si O O Si Si O Si O Si O O O O Si O O O O Si Si O O O Si O O O O O Si O O O O Si O O O O Si O O Si Si Si O O O Si O O Si O O O O O O Si Si O O O O O Si Si Si Si O O O O O Hf O Hf O Hf O O O O Hf O O O Hf O O O Hf Hf O O O O O Hf O O O Hf O O O O O Hf Hf Hf Hf Hf Hf O O Hf O O O O Hf Hf O Hf O O Hf O Hf O O O O Hf Hf Hf O O O O O O O Tb O O O O Sc O O Tb O Sc O Tb O Tb Tb Tb", "tags": "11000111100000111010100001100110101010001001010000001100100111111111110012121112111122121221121111122122122212211212212221221212222211112212121111111111111111111111", "positions_angstrom": [[3.08, 10.44, 13.049], [6.434, 3.628, 10.807], [5.775, 4.204, 5.468], [0.482, 7.724, 6.111], [7.397, 4.171, 7.478], [2.681, 3.723, 9.897], [6.572, 8.856, 11.503], [0.324, 7.455, 10.855], [5.153, 2.092, 14.801], [7.151, 4.893, 6.031], [1.87, 5.605, 8.346], [2.647, 4.184, 8.357], [4.549, 8.046, 6.369], [10.038, 4.964, 7.342], [6.782, 2.629, 9.542], [6.812, 5.109, 10.226], [6.521, 6.58, 9.692], [0.224, 9.252, 5.567], [7.823, 7.495, 9.306], [6.677, 8.81, 7.482], [7.838, 8.964, 12.441], [1.114, 0.074, 6.019], [10.056, 5.0, 5.711], [2.691, 8.866, 8.272], [0.391, 0.531, 7.387], [2.642, 2.484, 12.182], [3.244, 3.803, 11.42], [0.072, 7.45, 7.687], [1.223, 1.496, 5.238], [10.269, 6.239, 9.906], [1.644, 10.383, 10.026], [8.544, 4.627, 5.207], [2.518, 9.055, 9.812], [0.797, 4.043, 5.231], [4.545, 4.724, 14.226], [3.434, 2.932, 5.522], [6.798, 9.752, 10.106], [5.918, 7.465, 7.0], [4.088, 4.281, 7.621], [10.306, 6.548, 5.229], [3.137, 7.76, 12.904], [8.363, 1.619, 7.572], [0.286, 5.98, 8.367], [1.748, 1.49, 14.501], [2.669, 10.062, 6.073], [5.45, 3.652, 15.008], [9.507, 0.617, 8.195], [7.537, 9.067, 8.827], [5.611, 6.534, 8.292], [2.092, 7.518, 6.059], [8.942, 9.605, 8.3], [4.738, 3.371, 6.425], [0.59, 0.668, 12.21], [9.812, 0.948, 9.794], [7.131, 2.637, 7.962], [1.788, 3.089, 7.484], [7.306, 3.179, 12.052], [5.706, 2.26, 7.195], [6.842, 6.506, 6.063], [7.058, 4.167, 14.964], [5.406, 9.338, 12.639], [0.21, 10.496, 10.76], [2.073, 6.472, 12.938], [2.665, 5.177, 12.139], [1.718, 6.242, 14.535], [1.836, 7.703, 10.341], [5.932, 7.434, 10.967], [3.815, 9.261, 10.731], [3.819, 9.139, 12.344], [1.968, 1.222, 12.923], [1.808, 2.898, 5.847], [3.081, 8.616, 6.707], [9.021, 7.877, 19.76], [2.018, 8.986, 23.789], [0.786, 3.022, 19.072], [5.519, 8.984, 23.785], [8.199, 7.457, 14.837], [0.327, 6.86, 19.67], [10.087, 2.852, 16.483], [3.769, 2.587, 23.351], [3.798, 5.66, 18.183], [3.864, 1.262, 19.537], [5.882, 2.274, 18.871], [1.704, 9.498, 15.989], [3.772, 4.056, 21.96], [7.271, 4.055, 21.969], [5.363, 4.156, 18.519], [2.027, 6.543, 23.734], [2.006, 8.095, 19.69], [0.268, 4.059, 21.973], [7.268, 2.582, 23.356], [0.46, 5.537, 18.226], [5.689, 7.796, 19.414], [9.018, 6.542, 23.741], [3.77, 7.042, 19.652], [0.074, 1.338, 19.675], [7.176, 10.127, 18.124], [7.685, 7.59, 17.623], [2.098, 5.564, 20.174], [2.022, 3.735, 23.781], [7.273, 1.33, 21.77], [5.742, 8.576, 17.4], [3.777, 6.585, 21.775], [0.261, 1.333, 21.775], [2.182, 4.283, 16.443], [5.521, 5.174, 22.257], [0.266, 9.305, 21.976], [7.272, 6.583, 21.779], [9.206, 9.479, 16.092], [3.767, 9.304, 21.969], [9.017, 3.734, 23.789], [9.025, 9.221, 18.188], [2.092, 4.363, 18.426], [3.77, 7.836, 23.362], [1.97, 9.449, 17.962], [0.268, 7.838, 23.369], [9.019, 5.175, 22.265], [2.019, 0.365, 19.993], [5.52, 1.291, 23.721], [7.269, 7.835, 23.365], [3.768, 1.33, 21.77], [9.019, 10.438, 20.101], [7.271, 9.302, 21.971], [5.52, 6.54, 23.735], [7.479, 6.053, 15.96], [0.267, 2.587, 23.359], [5.401, 0.107, 20.173], [5.52, 10.418, 22.252], [0.271, 6.585, 21.784], [9.017, 8.986, 23.793], [2.017, 10.422, 22.258], [5.516, 3.733, 23.782], [7.394, 6.581, 19.581], [5.519, 9.725, 15.76], [0.264, 8.067, 17.807], [9.041, 5.361, 20.118], [2.017, 1.295, 23.726], [9.017, 10.422, 22.259], [7.214, 0.994, 19.617], [2.022, 5.175, 22.259], [3.738, 8.341, 17.855], [9.015, 1.292, 23.732], [3.592, 3.2, 19.212], [5.604, 5.354, 20.151], [8.737, 2.291, 19.261], [0.582, 6.927, 12.381], [3.367, 0.569, 17.699], [10.372, 0.884, 15.666], [5.059, 4.032, 16.575], [4.848, 3.688, 11.257], [9.494, 5.576, 16.105], [5.619, 6.925, 16.211], [8.3, 2.912, 13.7], [10.091, 3.592, 13.72], [8.542, 1.035, 14.405], [3.768, 0.554, 15.456], [0.142, 0.197, 18.01], [0.413, 4.25, 15.297], [10.145, 8.948, 10.882], [3.666, 5.812, 15.81], [7.23, 5.071, 18.039], [7.474, 9.616, 14.454], [9.31, 4.074, 18.146], [10.374, 7.639, 15.597]]}, "structure_after_r2SCAN": {"cell_angstrom": [10.5, 10.5, 29.0], "elements": "O Si O Si O O Si Si O Si O Si O O O O Si O O O O Si Si O O O Si O O O O O Si O O O O Si O O O O Si O O Si Si Si O O O Si O O Si O O O O O O Si Si O O O O O Si Si Si Si O O O O O Hf O Hf O Hf O O O O Hf O O O Hf O O O Hf Hf O O O O O Hf O O O Hf O O O O O Hf Hf Hf Hf Hf Hf O O Hf O O O O Hf Hf O Hf O O Hf O Hf O O O O Hf Hf Hf O O O O O O O Tb O O O O Sc O O Tb O Sc O Tb O Tb Tb Tb", "tags": "11000111100000111010100001100110101010001001010000001100100111111111110012121112111122121221121111122122122212211212212221221212222211112212121111111111111111111111", "positions_angstrom": [[3.123, 10.357, 12.946], [6.5, 3.608, 10.779], [5.775, 4.204, 5.468], [0.482, 7.724, 6.111], [7.397, 4.171, 7.478], [2.692, 3.672, 9.87], [6.593, 8.774, 11.455], [0.346, 7.452, 10.862], [5.414, 1.754, 14.575], [7.151, 4.893, 6.031], [1.87, 5.605, 8.346], [2.647, 4.184, 8.357], [4.549, 8.046, 6.369], [10.038, 4.964, 7.342], [6.816, 2.593, 9.531], [6.899, 5.083, 10.195], [6.546, 6.543, 9.669], [0.224, 9.252, 5.567], [7.829, 7.493, 9.3], [6.677, 8.81, 7.482], [7.899, 8.794, 12.327], [1.114, 0.074, 6.019], [10.056, 5.0, 5.711], [2.691, 8.866, 8.272], [0.391, 0.531, 7.387], [2.754, 2.431, 12.126], [3.321, 3.754, 11.357], [0.072, 7.45, 7.687], [1.223, 1.496, 5.238], [10.284, 6.244, 9.914], [1.697, 10.38, 10.038], [8.544, 4.627, 5.207], [2.55, 9.044, 9.805], [0.797, 4.043, 5.231], [4.717, 4.372, 14.001], [3.434, 2.932, 5.522], [6.784, 9.734, 10.1], [5.918, 7.465, 7.0], [4.088, 4.281, 7.621], [10.306, 6.548, 5.229], [3.223, 7.689, 12.835], [8.363, 1.619, 7.572], [0.286, 5.98, 8.367], [1.909, 1.43, 14.445], [2.669, 10.062, 6.073], [5.65, 3.323, 14.784], [9.507, 0.617, 8.195], [7.537, 9.067, 8.827], [5.611, 6.534, 8.292], [2.092, 7.518, 6.059], [8.942, 9.605, 8.3], [4.738, 3.371, 6.425], [0.651, 0.659, 12.203], [9.842, 0.939, 9.792], [7.131, 2.637, 7.962], [1.788, 3.089, 7.484], [7.361, 3.115, 12.01], [5.706, 2.26, 7.195], [6.842, 6.506, 6.063], [7.24, 3.869, 14.792], [5.46, 9.27, 12.605], [0.256, 10.497, 10.751], [2.162, 6.412, 12.848], [2.741, 5.143, 12.032], [1.872, 6.058, 14.422], [1.86, 7.701, 10.352], [5.915, 7.371, 10.934], [3.888, 9.211, 10.664], [3.888, 9.07, 12.268], [2.066, 1.183, 12.863], [1.808, 2.898, 5.847], [3.081, 8.616, 6.707], [9.179, 7.51, 19.544], [2.181, 8.611, 23.551], [0.929, 2.66, 18.802], [5.681, 8.609, 23.547], [8.339, 7.172, 14.617], [0.483, 6.498, 19.432], [10.199, 2.546, 16.213], [3.932, 2.212, 23.113], [3.963, 5.3, 17.948], [4.033, 0.926, 19.332], [6.026, 1.92, 18.658], [1.86, 9.262, 15.787], [3.934, 3.681, 21.722], [7.433, 3.68, 21.732], [5.515, 3.801, 18.285], [2.19, 6.168, 23.496], [2.155, 7.737, 19.477], [0.431, 3.684, 21.735], [7.43, 2.207, 23.118], [0.619, 5.189, 17.976], [5.842, 7.426, 19.203], [9.18, 6.167, 23.503], [3.914, 6.677, 19.424], [0.228, 0.991, 19.448], [7.336, 9.772, 17.902], [7.848, 7.244, 17.407], [2.257, 5.198, 19.936], [2.185, 3.36, 23.543], [7.435, 0.955, 21.532], [5.884, 8.227, 17.206], [3.939, 6.209, 21.537], [0.423, 0.958, 21.537], [2.351, 3.942, 16.216], [5.684, 4.798, 22.02], [0.429, 8.93, 21.738], [7.434, 6.208, 21.541], [9.344, 9.168, 15.906], [3.93, 8.929, 21.731], [9.179, 3.358, 23.551], [9.186, 8.868, 17.979], [2.242, 4.007, 18.191], [3.932, 7.46, 23.124], [2.129, 9.116, 17.759], [0.431, 7.463, 23.131], [9.181, 4.799, 22.027], [2.179, -0.003, 19.766], [5.682, 0.915, 23.483], [7.431, 7.46, 23.127], [3.93, 0.954, 21.532], [9.178, 10.072, 19.868], [7.433, 8.927, 21.733], [5.682, 6.165, 23.497], [7.645, 5.756, 15.731], [0.43, 2.211, 23.121], [5.563, -0.259, 19.94], [5.682, 10.043, 22.014], [0.433, 6.21, 21.546], [9.179, 8.61, 23.555], [2.18, 10.046, 22.02], [5.678, 3.357, 23.544], [7.549, 6.218, 19.354], [5.648, 9.429, 15.63], [0.429, 7.732, 17.59], [9.199, 4.995, 19.885], [2.179, 0.919, 23.488], [9.179, 10.047, 22.021], [7.369, 0.639, 19.382], [2.184, 4.8, 22.021], [3.88, 7.977, 17.64], [9.177, 0.916, 23.494], [3.743, 2.85, 18.983], [5.767, 4.978, 19.923], [8.895, 1.923, 19.031], [0.646, 6.914, 12.391], [3.536, 0.229, 17.511], [10.562, 0.545, 15.487], [5.205, 3.668, 16.343], [4.91, 3.678, 11.159], [9.647, 5.266, 15.876], [5.777, 6.604, 15.998], [8.501, 2.651, 13.53], [10.258, 3.399, 13.456], [8.744, 0.769, 14.221], [3.938, 0.307, 15.299], [0.302, -0.14, 17.794], [0.592, 3.915, 15.08], [10.194, 8.953, 10.902], [3.838, 5.49, 15.594], [7.364, 4.737, 17.807], [7.604, 9.386, 14.371], [9.439, 3.728, 17.901], [10.504, 7.309, 15.351]]}, "notes_on_the_results": {"known_limit": "Where our DFT code holds a lanthanide's 4f shell in the core, it uses pslibrary's PAW files with an added f projector. That projector was set by agreement with VASP, so a repeat in VASP isn't wholly independent. "}, "run_times": ["melt and quench of 2 cells with the learned potential PET-MAD, 64 runs (164 atoms): 1,965 to 4,419 s each on 4 vCPUs (AMD EPYC, Intel Xeon).", "r²SCAN relaxation in our DFT code, 128 runs (164 atoms): 109 to 863 s each on 16 vCPUs (AMD EPYC, Intel Xeon).", "HSE06 single point in our DFT code, 4 runs (164 atoms): 542 to 845 s each on 16 vCPUs (AMD EPYC, Intel Xeon)."]}